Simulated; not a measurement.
{"formula": "Sr2CaIr", "space_group": "Pnma", "property": "orbital make-up of the electronic states", "method": {"name": "r²SCAN, with Löwdin's projections of the states", "program": "our DFT code", "known_error": "In our tests on 61 crystals, our DFT code and VASP agreed within 0.05 eV on a centre and 1 point on a share nine times in ten, but another choice of orbitals often changes a share by 10 to 60% of itself, and typically moves a centre by 0.1 eV, or by 0.3 for an early metal's d and 0.7 for a metal's p."}, "notes": ["Our DFT code projects the states on free atoms' orbitals, made orthogonal by Löwdin's method, and our own script averages over energy, so counts and shares are approximate.", "A shell's centre is the mean energy of the middle 80% of its filled states, over all its element's atoms, and its marks are the means around their 10% and 90% points. Its count includes its share of the bonds, so a formally empty shell has one too.", "Energies are from the Fermi level, and states are counted down to −12 eV. A shell may have gaps between its marks, so its centre is a mean and needn't be a level. Weight in a distant band can pull a mark far out, and the centre too.", "Densities of states are of both spins, and are converged to about 5%, except beside narrow peaks and in dips. Those at the Fermi level are averaged over about 0.1 eV, so beside a steep edge they take in its tail.", "The rest of the states lies in shells that aren't named, such as most elements' outer s, or in no orbital, as between the atoms. Most metals' empty p shells aren't projected on, so their neighbours' counts and shares take in part of that weight.", "The empty d shells of Sr and Ca are projected on for the shares, and not for the counts.", "The d shells of Sr and Ca are wide enough to take in part of the neighbours' states, so their weight at the Fermi level can be too high.", "These states are calculated without spin–orbit coupling, which would split Ir 5d."], "structure": {"cell": {"a": 7.899, "b": 9.842, "c": 6.918}, "sites": [["Sr", "8d", 0.1646, 0.0697, 0.1722], ["Ca", "4c", 0.0558, 0.25, 0.6647], ["Ir", "4c", 0.3727, 0.25, 0.4798]], "relaxed_in": "r²SCAN", "starting_structure": "a calculated one from the Alexandria database"}, "values": {"filled_shells": {"Ir 5d": {"electrons_per_atom": 8.9, "centre_eV": -1.75, "lower_mark_eV": -2.0, "upper_mark_eV": -1.4}}, "states_at_the_fermi_level_per_eV_per_atom": 0.48, "mean_states_per_eV_per_atom_in_ranges_from_the_fermi_level": {"−1.5 to 0 eV": 0.57, "−0.3 to 0 eV": 0.43, "0 to 0.3 eV": 0.66, "0 to 1.5 eV": 0.88}, "shares_at_the_fermi_level_percent": {"Sr 4d": 44, "Ca 3d": 15, "Ir 5d": 12, "the rest": 30}, "states_at_the_fermi_level_per_eV_per_atom_of_its_element": {"Sr 4d": 0.42, "Ca 3d": 0.28, "Ir 5d": 0.22}}, "ground_state": {"method": "r²SCAN", "program": "our DFT code", "energy_above_hull_meV_per_atom": 37, "magnetic_order": "none"}, "notes_on_the_results": {"notes": ["Within 1.5 eV of the Fermi level the density of states, per eV and atom and averaged over about 0.1 eV, is highest (2.72) at the lower end of that range. Within 1.5 eV of the Fermi level it is lowest (0.31) at −0.70 eV."]}, "run_times": {"this_property": ["Our DFT code, r²SCAN single point with density of states, 2 runs (16 atoms, 100 k-points, 630-point k-mesh for the density of states): 56 to 62 s each on 16 vCPUs (AMD EPYC).", "Of these, the runs added for the analysis of the shells (methods run: r²SCAN) used 17 vCPU-minutes.", "Of these, the runs added for the analysis of the Fermi level (methods run: r²SCAN) used 15 vCPU-minutes.", "A calculation may also rest on runs that weren't added for it."]}}